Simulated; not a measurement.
{"formula": "CsAlSiO4", "space_group": "Pna2_1", "property": "orbital make-up of the electronic states", "method": {"name": "r²SCAN, with Löwdin's projections of the states", "program": "our DFT code", "known_error": "In our tests on 61 crystals, our DFT code and VASP agreed within 0.05 eV on a centre and 1 point on a share nine times in ten, but another choice of orbitals often changes a share by 10 to 60% of itself, and typically moves a centre by 0.1 eV, or by 0.3 for an early metal's d and 0.7 for a metal's p."}, "notes": ["Our DFT code projects the states on free atoms' orbitals, made orthogonal by Löwdin's method, and our own script averages over energy, so counts and shares are approximate.", "A shell's centre is the mean energy of the middle 80% of its filled states, over all its element's atoms, and its marks are the means around their 10% and 90% points. Its count includes its share of the bonds, so a formally empty shell has one too.", "What a shell has below the lowest energy that is counted, as in the 2s bands of N, O and F, is left out, so its count can be short.", "Energies are from the valence-band top, and states are counted down to −12 eV, or −17 for Cs 5p. A shell may have gaps between its marks, so its centre is a mean and needn't be a level. Weight in a distant band can pull a mark far out, and the centre too.", "The shares of the highest filled and the lowest empty state are means over any states that are degenerate with them. Those within 0.3 eV can differ, since a flatter band nearby can outweigh that state.", "The empty d shell of Cs isn't projected on, so the other atoms' shares take in part of that weight.", "These states are calculated without spin–orbit coupling, which would split Cs 5p.", "The remaining notes are on the crystal's structure and ground state.", "The gap in r²SCAN is typically 20 to 30% too narrow, by our tests."], "caution": "Some of these results are doubtful; see the notes after them.", "structure": {"cell": {"a": 8.936, "b": 9.446, "c": 5.436}, "sites": [["Cs", "4a", -0.0007, 0.2017, 0], ["Al", "4a", 0.1834, 0.4158, 0.4912], ["Si", "4a", 0.1899, 0.5846, 0.991], ["O", "4a", 0.0098, 0.5883, 0.9908], ["O", "4a", 0.2476, 0.2438, 0.4552], ["O", "4a", 0.2517, 0.487, 0.766], ["O", "4a", 0.2519, 0.5192, 0.2484]], "relaxed_in": "r²SCAN", "starting_structure": "a calculated one from the Materials Project"}, "values": {"filled_shells": {"Cs 5p": {"electrons_per_atom": 5.9, "centre_eV": -6.29, "lower_mark_eV": -6.5, "upper_mark_eV": -5.5}, "Al 3p": {"electrons_per_atom": 0.8, "centre_eV": -3.73, "lower_mark_eV": -6.5, "upper_mark_eV": -1.2}, "Si 3p": {"electrons_per_atom": 0.9, "centre_eV": -3.94, "lower_mark_eV": -5.8, "upper_mark_eV": -1.7}, "O 2p": {"electrons_per_atom": 5.2, "centre_eV": -2.25, "lower_mark_eV": -5.5, "upper_mark_eV": -0.4}}, "shares_within_0.3_eV_of_the_valence_band_top_percent": {"O 2p": 98, "the rest": 2}, "shares_within_0.3_eV_of_the_conduction_band_bottom_percent": {"O 2p": 2, "Al 3p": 1, "the rest": 98}, "shares_of_the_highest_filled_state_percent": {"O 2p": 98, "the rest": 2}, "shares_of_the_lowest_empty_state_percent": {"the rest": 100}}, "ground_state": {"method": "r²SCAN", "program": "our DFT code", "energy_above_hull_meV_per_atom": 0, "magnetic_order": "none"}, "notes_on_the_results": {"notes": ["The highest energy at which Cs 5p holds most of the states is −5.98 eV, and the next band begins 0.20 eV above that.", "The rest of the states lies in shells that aren't named, such as most elements' outer s, or in no orbital, as between the atoms. At the conduction-band bottom it is so large that the named shells are a poor description. Most metals' empty p shells aren't projected on, so their neighbours' counts and shares take in part of that weight."]}, "run_times": {"this_property": ["Our DFT code, r²SCAN single point with density of states (28 atoms, 45 k-points, 420-point k-mesh for the density of states): 84 s on 16 vCPUs (AMD EPYC)."]}}